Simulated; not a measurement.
{"formula": "V3Te2Se4", "space_group": "P3m1", "property": "magnetic ground state among collinear orders", "method": {"name": "r²SCAN+rVV10", "program": "dft", "known_error": "On metals of V to Ni other than oxides and halides in our tests, it told rightly whether a magnet has a net moment or is an antiferromagnet in 82 of 96, made strong magnets' net moments 14% too large on average, and gave moments to 13 of 22 that have no magnetic order. Its competing phases and elements may have used any of our builds. Put on one zero, their energies agreed within 0.13 meV per atom in nine of ten, but about one magnetic run in fifty ended in another state."}, "notes": ["The moments are spins alone, and a site's is that within a sphere whose radius is about 0.4 of its atom's shortest bond.", "A label such as V1 counts that element's sites, in the structure's order.", "The values with spin–orbit coupling rest on a further run, with no atom moved and the spins started along c. All the others leave it out.", "Plain r²SCAN's moments in the antiferromagnetic metals that we tested were about right where the measured ones are large, but 1 to 2 μB too high where those are about 2 μB or less. Plain r²SCAN also gives moments, small or large, to many metals that have no magnetic order.", "Without a U, r²SCAN+rVV10 can turn an insulating sulfide or selenide with moments into a metal, as r²SCAN did GaV₄S₈ in our tests, though most such metals had no gap in HSE06 either."], "caution": "Some of these results are doubtful; see the notes after them.", "values": {"magnetic_order": "antiferromagnetic", "kind_of_order_is_decided_in_this_method": false, "net_moment_μB_per_formula_unit": 0.0, "site_moments_μB": {"V1": [1.15, -1.15], "V2": [1.12, -1.12], "V3": [1.13, -1.13], "Te1": [0.09, -0.09], "Te2": [0.09, -0.09], "Se1": [0.11, -0.11], "Se2": [0.11, -0.11], "Se3": [0.11, -0.11], "Se4": [0.11, -0.11]}, "with_spin_orbit": {"sizes_of_spin_moments_μB": {"V": 1.13}}, "without_it_on_the_same_k_points": {"sizes_of_spin_moments_μB": {"V": 1.13}}, "list_of_orders": [{"order": "the ground state's order (spins opposed in all of the V2–V3 pairs at 6.64 Å, all of the V1–V3 pairs at 7.02 Å and all of the V1–V2 pairs at 7.32 Å)", "energy_meV_per_magnetic_atom": -2.2}, {"order": "spins opposed in all of the V2–V3 pairs at 6.64 Å, all of the V1–V3 pairs at 7.02 Å and none of the V1–V2 pairs at 7.32 Å", "energy_meV_per_magnetic_atom": -1.6}, {"order": "spins opposed in all of the V2–V3 pairs at 6.64 Å, none of the V1–V3 pairs at 7.02 Å and all of the V1–V2 pairs at 7.32 Å", "energy_meV_per_magnetic_atom": -1.5}, {"order": "parallel spins", "energy_meV_per_magnetic_atom": 0}]}, "structure": {"cell": {"a": 3.421, "c": 20.361}, "sites": [["V", "1a", 0, 0, 0], ["V", "1a", 0, 0, 0.3587], ["V", "1b", "1/3", "2/3", 0.6696], ["Te", "1b", "1/3", "2/3", 0.0882], ["Te", "1b", "1/3", "2/3", 0.9118], ["Se", "1a", 0, 0, 0.593], ["Se", "1a", 0, 0, 0.7462], ["Se", "1b", "1/3", "2/3", 0.282], ["Se", "1b", "1/3", "2/3", 0.4353]], "relaxed_in": "r²SCAN+rVV10", "starting_structure": "a calculated one from the Alexandria database"}, "ground_state": {"method": "r²SCAN+rVV10", "program": "dft", "energy_above_hull_meV_per_atom": 154}, "notes_on_the_results": {"notes": ["By their coarse meshes of k-points, the list's energies can be several meV off.", "The magnetic order is undecided, since the lowest states are too close to rank with confidence. One of them has a net moment of 1.0 μB per formula unit, and the values are for another. Spins are parallel out to 5.93 Å, and opposed in all of the V2–V3 pairs at 6.63 Å and in none of the V1–V1 pairs at 6.84 Å. The spins form alternating (001) layers, 6.3 to 7.3 Å apart.", "This is the lowest state found from 23 collinear starts. The list's distances and energies, per V, are from rougher runs with fewer k-points, on the structure relaxed from parallel spins. With the two compared states relaxed and with the full k-points, this state lies 2.3 meV per V below parallel spins. The list leaves out further states, from −1.5 up."]}}